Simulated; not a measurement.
{"material": "amorphous Ba₀.₆Hf₀.₄O₁.₄ on 4H-SiC", "family": "amorphous insulators on GaN and silicon carbide", "design": {"channel": "4H-SiC", "host": "Ba", "guest": "Hf", "share": 0.4, "nitrogen": 0}, "what": "one periodic stack of amorphous Ba₀.₆Hf₀.₄O₁.₄ and 4H-SiC(0001), with two interfaces", "formula": "Ba21Hf14C120H24O61Si120", "method": "Quenched from the melt with the learned potential PET-MAD, and partly relaxed in r²SCAN with the channel's inner planes held. The barriers use this stack's line-up, HSE06 edges for the channel, and dielectric-dependent PBE0 edges for the vibrating glass. The channel is two mirrored halves, whose backs are capped with hydrogen and face each other across a gap.", "check_against_measurements": {"summary": "Barriers for holes were compared with 18 photoemission values from three groups, mostly of simple oxides on GaN. A change of insulator within one group's values was 0.63 eV off, against 1.03 eV for predicting no change, but among the metal oxides alone it was hardly better than predicting no change. Barriers for electrons failed the same check (1.6 eV off, no better than no change), and oxynitrides, the interface's own dipole and the other properties are unchecked.", "properties": {"barrier for holes": {"bar": "missed, with an error in a change of 0.63 eV, where 0.5 was allowed and predicting no change gives 1.03", "least_change_taken_as_resolved": "0.65 eV"}}, "failed": {"barrier for electrons": "an error in a change of 1.63 eV, against a bar of 0.50 and 1.60 for predicting no change"}}, "known_limit": "Against 12 measured cases on GaN and SiC, ten of this method's conduction edges were within about 0.8 eV, as often high as low. MgO's was about 3 eV too low, and that of an oxide of Al and Ti 1.5 eV too high. So a change in the barrier for electrons between insulators was no better than predicting none.", "caveats": ["By our own rule, a cell is partly crystallised if its cations' strongest Bragg peak is over half a perfect crystal's. Glassy ones have 0.15 to 0.4 of it, and some lie between.", "The hybrid's gaps of these glasses can miss those of real films by about 2 eV either way. Silica's is 9.9 eV against a measured 8.9 (Afanas'ev and Stesmans, 2000), and MgO's barriers on GaN are 2.3 eV for holes and 0.1 for electrons, against a measured 1.2 and 2.8 (Supardan and colleagues, 2019)."], "quench_ps": 13.8, "partly_crystallised": false, "strongest_bragg_peak_of_the_cations": 0.306, "barriers_ev": {"electrons": -0.868, "holes": 2.967}, "r2scan_gap_at_one_k_point_ev": 0.757, "largest_force_left_ev_angstrom": 0.182, "structure_from_learned_potential": {"lattice_angstrom": [[9.228, 5.328, 0.0], [-9.228, 5.328, 0.0], [0.0, 0.0, 51.418]], "sites_fractional": [["Si", 0.001, 0.5057, 0.5319], ["Si", 0.1702, 0.8352, 0.5342], ["Si", 0.9943, 0.999, 0.5336], ["Si", 0.1612, 0.3284, 0.5327], ["Si", 0.3279, 0.6616, 0.5336], ["Si", 0.3272, 0.1638, 0.5329], ["Si", 0.4917, 0.4949, 0.5354], ["Si", 0.6629, 0.8344, 0.5337], ["Si", 0.502, 0.0075, 0.5337], ["Si", 0.6728, 0.3365, 0.5327], ["Si", 0.8293, 0.6677, 0.5346], ["Si", 0.8342, 0.1711, 0.5309], ["C", 0.1679, 0.6693, 0.5204], ["C", 0.3335, 0.0019, 0.5208], ["C", 0.1614, 0.1635, 0.5204], ["C", 0.3292, 0.4963, 0.521], ["C", 0.4959, 0.8336, 0.522], ["C", 0.4993, 0.3321, 0.5222], ["C", 0.6607, 0.665, 0.5222], ["C", 0.8304, 1.0, 0.5206], ["C", 0.6676, 0.169, 0.5198], ["C", 0.8336, 0.5048, 0.5203], ["C", 0.9992, 0.8343, 0.5221], ["C", 0.0005, 0.3369, 0.5199], ["Si", 0.1672, 0.6674, 0.4841], ["Si", 0.3333, 0.0002, 0.4843], ["Si", 0.1655, 0.1657, 0.484], ["Si", 0.3329, 0.4994, 0.4844], ["Si", 0.499, 0.8331, 0.4847], ["Si", 0.5, 0.3334, 0.4848], ["Si", 0.6652, 0.666, 0.4849], ["Si", 0.8328, 0.9995, 0.484], ["Si", 0.6664, 0.1669, 0.4837], ["Si", 0.8333, 0.5012, 0.484], ["Si", 0.9999, 0.8335, 0.4848], ["Si", 0.0005, 0.3343, 0.4837], ["C", 0.1667, 0.5, 0.4719], ["C", 0.3333, 0.8333, 0.4719], ["C", 0.1667, 1.0, 0.4719], ["C", 0.3333, 0.3333, 0.4719], ["C", 0.5, 0.6667, 0.4719], ["C", 0.5, 0.1667, 0.4719], ["C", 0.6667, 0.5, 0.4719], ["C", 0.8333, 0.8333, 0.4719], ["C", 0.6667, 1.0, 0.4719], ["C", 0.8333, 0.3333, 0.4719], ["C", 0.0, 0.6667, 0.4719], ["C", 0.0, 0.1667, 0.4719], ["Si", 0.1667, 0.5, 0.435], ["Si", 0.3333, 0.8333, 0.435], ["Si", 0.1667, 1.0, 0.435], ["Si", 0.3333, 0.3333, 0.435], ["Si", 0.5, 0.6667, 0.435], ["Si", 0.5, 0.1667, 0.435], ["Si", 0.6667, 0.5, 0.435], ["Si", 0.8333, 0.8333, 0.435], ["Si", 0.6667, 1.0, 0.435], ["Si", 0.8333, 0.3333, 0.435], ["Si", 0.0, 0.6667, 0.435], ["Si", 0.0, 0.1667, 0.435], ["C", 0.1667, 0.6667, 0.4228], ["C", 0.3333, 0.0, 0.4228], ["C", 0.1667, 0.1667, 0.4228], ["C", 0.3333, 0.5, 0.4228], ["C", 0.5, 0.8333, 0.4228], ["C", 0.5, 0.3333, 0.4228], ["C", 0.6667, 0.6667, 0.4228], ["C", 0.8333, 0.0, 0.4228], ["C", 0.6667, 0.1667, 0.4228], ["C", 0.8333, 0.5, 0.4228], ["C", 0.0, 0.8333, 0.4228], ["C", 0.0, 0.3333, 0.4228], ["Si", 0.1667, 0.6667, 0.3861], ["Si", 0.3333, 0.0, 0.3861], ["Si", 0.1667, 0.1667, 0.3861], ["Si", 0.3333, 0.5, 0.3861], ["Si", 0.5, 0.8333, 0.3861], ["Si", 0.5, 0.3333, 0.3861], ["Si", 0.6667, 0.6667, 0.3861], ["Si", 0.8333, 0.0, 0.3861], ["Si", 0.6667, 0.1667, 0.3861], ["Si", 0.8333, 0.5, 0.3861], ["Si", 0.0, 0.8333, 0.3861], ["Si", 0.0, 0.3333, 0.3861], ["C", 1.0, 0.5, 0.3739], ["C", 0.1667, 0.8333, 0.3739], ["C", 0.0, 0.0, 0.3739], ["C", 0.1667, 0.3333, 0.3739], ["C", 0.3333, 0.6667, 0.3739], ["C", 0.3333, 0.1667, 0.3739], ["C", 0.5, 0.5, 0.3739], ["C", 0.6667, 0.8333, 0.3739], ["C", 0.5, 1.0, 0.3739], ["C", 0.6667, 0.3333, 0.3739], ["C", 0.8333, 0.6667, 0.3739], ["C", 0.8333, 0.1667, 0.3739], ["Si", 1.0, 0.5, 0.3371], ["Si", 0.1667, 0.8333, 0.3371], ["Si", 0.0, 0.0, 0.3371], ["Si", 0.1667, 0.3333, 0.3371], ["Si", 0.3333, 0.6667, 0.3371], ["Si", 0.3333, 0.1667, 0.3371], ["Si", 0.5, 0.5, 0.3371], ["Si", 0.6667, 0.8333, 0.3371], ["Si", 0.5, 1.0, 0.3371], ["Si", 0.6667, 0.3333, 0.3371], ["Si", 0.8333, 0.6667, 0.3371], ["Si", 0.8333, 0.1667, 0.3371], ["C", 0.1667, 0.6667, 0.3248], ["C", 0.3333, 0.0, 0.3248], ["C", 0.1667, 0.1667, 0.3248], ["C", 0.3333, 0.5, 0.3248], ["C", 0.5, 0.8333, 0.3248], ["C", 0.5, 0.3333, 0.3248], ["C", 0.6667, 0.6667, 0.3248], ["C", 0.8333, 0.0, 0.3248], ["C", 0.6667, 0.1667, 0.3248], ["C", 0.8333, 0.5, 0.3248], ["C", 0.0, 0.8333, 0.3248], ["C", 0.0, 0.3333, 0.3248], ["H", 0.1667, 0.6667, 0.304], ["H", 0.3333, 0.0, 0.304], ["H", 0.1667, 0.1667, 0.304], ["H", 0.3333, 0.5, 0.304], ["H", 0.5, 0.8333, 0.304], ["H", 0.5, 0.3333, 0.304], ["H", 0.6667, 0.6667, 0.304], ["H", 0.8333, 0.0, 0.304], ["H", 0.6667, 0.1667, 0.304], ["H", 0.8333, 0.5, 0.304], ["H", 0.0, 0.8333, 0.304], ["H", 0.0, 0.3333, 0.304], ["Si", 0.9948, 0.5001, 0.9986], ["Si", 0.166, 0.8347, 0.9992], ["Si", 0.0025, 0.0056, 0.0009], ["Si", 0.162, 0.3307, 0.9985], ["Si", 0.3317, 0.6644, 0.9981], ["Si", 0.3358, 0.1665, 0.9997], ["Si", 0.5026, 0.5034, 0.9981], ["Si", 0.6701, 0.8393, 0.9997], ["Si", 0.4982, 0.9966, 0.0017], ["Si", 0.6671, 0.3334, 0.0022], ["Si", 0.8366, 0.6763, 1.0], ["Si", 0.8354, 0.1684, 0.0026], ["C", 0.1651, 0.6672, 0.0109], ["C", 0.3327, 0.9988, 0.0124], ["C", 0.1698, 0.1696, 0.0121], ["C", 0.3319, 0.498, 0.0107], ["C", 0.4985, 0.831, 0.0121], ["C", 0.5003, 0.3353, 0.012], ["C", 0.6672, 0.6699, 0.0117], ["C", 0.8361, 0.0028, 0.0134], ["C", 0.6657, 0.1646, 0.0134], ["C", 0.8322, 0.5046, 0.0122], ["C", 0.0035, 0.8386, 0.0124], ["C", 0.0005, 0.3367, 0.0124], ["Si", 0.1665, 0.6667, 0.0481], ["Si", 0.3327, 0.9993, 0.049], ["Si", 0.1675, 0.1677, 0.0488], ["Si", 0.333, 0.4995, 0.048], ["Si", 0.4993, 0.8322, 0.0488], ["Si", 0.4996, 0.3342, 0.0488], ["Si", 0.6663, 0.6669, 0.0485], ["Si", 0.8338, 0.0001, 0.0495], ["Si", 0.6663, 0.1659, 0.0497], ["Si", 0.8335, 0.5014, 0.0489], ["Si", 0.0008, 0.8342, 0.049], ["Si", 0.001, 0.3346, 0.0489], ["C", 0.1667, 0.5, 0.0611], ["C", 0.3333, 0.8333, 0.0611], ["C", 0.1667, 1.0, 0.0611], ["C", 0.3333, 0.3333, 0.0611], ["C", 0.5, 0.6667, 0.0611], ["C", 0.5, 0.1667, 0.0611], ["C", 0.6667, 0.5, 0.0611], ["C", 0.8333, 0.8333, 0.0611], ["C", 0.6667, 1.0, 0.0611], ["C", 0.8333, 0.3333, 0.0611], ["C", 0.0, 0.6667, 0.0611], ["C", 0.0, 0.1667, 0.0611], ["Si", 0.1667, 0.5, 0.0979], ["Si", 0.3333, 0.8333, 0.0979], ["Si", 0.1667, 1.0, 0.0979], ["Si", 0.3333, 0.3333, 0.0979], ["Si", 0.5, 0.6667, 0.0979], ["Si", 0.5, 0.1667, 0.0979], ["Si", 0.6667, 0.5, 0.0979], ["Si", 0.8333, 0.8333, 0.0979], ["Si", 0.6667, 1.0, 0.0979], ["Si", 0.8333, 0.3333, 0.0979], ["Si", 0.0, 0.6667, 0.0979], ["Si", 0.0, 0.1667, 0.0979], ["C", 0.1667, 0.6667, 0.1102], ["C", 0.3333, 0.0, 0.1102], ["C", 0.1667, 0.1667, 0.1102], ["C", 0.3333, 0.5, 0.1102], ["C", 0.5, 0.8333, 0.1102], ["C", 0.5, 0.3333, 0.1102], ["C", 0.6667, 0.6667, 0.1102], ["C", 0.8333, 0.0, 0.1102], ["C", 0.6667, 0.1667, 0.1102], ["C", 0.8333, 0.5, 0.1102], ["C", 0.0, 0.8333, 0.1102], ["C", 0.0, 0.3333, 0.1102], ["Si", 0.1667, 0.6667, 0.1469], ["Si", 0.3333, 0.0, 0.1469], ["Si", 0.1667, 0.1667, 0.1469], ["Si", 0.3333, 0.5, 0.1469], ["Si", 0.5, 0.8333, 0.1469], ["Si", 0.5, 0.3333, 0.1469], ["Si", 0.6667, 0.6667, 0.1469], ["Si", 0.8333, 0.0, 0.1469], ["Si", 0.6667, 0.1667, 0.1469], ["Si", 0.8333, 0.5, 0.1469], ["Si", 0.0, 0.8333, 0.1469], ["Si", 0.0, 0.3333, 0.1469], ["C", 1.0, 0.5, 0.159], ["C", 0.1667, 0.8333, 0.159], ["C", 0.0, 0.0, 0.159], ["C", 0.1667, 0.3333, 0.159], ["C", 0.3333, 0.6667, 0.159], ["C", 0.3333, 0.1667, 0.159], ["C", 0.5, 0.5, 0.159], ["C", 0.6667, 0.8333, 0.159], ["C", 0.5, 1.0, 0.159], ["C", 0.6667, 0.3333, 0.159], ["C", 0.8333, 0.6667, 0.159], ["C", 0.8333, 0.1667, 0.159], ["Si", 1.0, 0.5, 0.1959], ["Si", 0.1667, 0.8333, 0.1959], ["Si", 0.0, 0.0, 0.1959], ["Si", 0.1667, 0.3333, 0.1959], ["Si", 0.3333, 0.6667, 0.1959], ["Si", 0.3333, 0.1667, 0.1959], ["Si", 0.5, 0.5, 0.1959], ["Si", 0.6667, 0.8333, 0.1959], ["Si", 0.5, 1.0, 0.1959], ["Si", 0.6667, 0.3333, 0.1959], ["Si", 0.8333, 0.6667, 0.1959], ["Si", 0.8333, 0.1667, 0.1959], ["C", 0.1667, 0.6667, 0.2081], ["C", 0.3333, 0.0, 0.2081], ["C", 0.1667, 0.1667, 0.2081], ["C", 0.3333, 0.5, 0.2081], ["C", 0.5, 0.8333, 0.2081], ["C", 0.5, 0.3333, 0.2081], ["C", 0.6667, 0.6667, 0.2081], ["C", 0.8333, 0.0, 0.2081], ["C", 0.6667, 0.1667, 0.2081], ["C", 0.8333, 0.5, 0.2081], ["C", 0.0, 0.8333, 0.2081], ["C", 0.0, 0.3333, 0.2081], ["H", 0.1667, 0.6667, 0.2289], ["H", 0.3333, 0.0, 0.2289], ["H", 0.1667, 0.1667, 0.2289], ["H", 0.3333, 0.5, 0.2289], ["H", 0.5, 0.8333, 0.2289], ["H", 0.5, 0.3333, 0.2289], ["H", 0.6667, 0.6667, 0.2289], ["H", 0.8333, 0.0, 0.2289], ["H", 0.6667, 0.1667, 0.2289], ["H", 0.8333, 0.5, 0.2289], ["H", 0.0, 0.8333, 0.2289], ["H", 0.0, 0.3333, 0.2289], ["Ba", 0.3286, 0.3198, 0.9343], ["O", 0.7103, 0.9363, 0.728], ["O", 0.9406, 0.9913, 0.6793], ["O", 0.0773, 0.2865, 0.9147], ["Hf", 0.8675, 0.3609, 0.5891], ["O", 0.7828, 0.1439, 0.921], ["Ba", 0.7215, 0.5034, 0.9378], ["O", 0.7174, 0.0244, 0.6681], ["O", 0.8325, 0.1685, 0.9702], ["Ba", 0.3033, 0.7063, 0.7433], ["O", 0.8243, 0.2605, 0.7072], ["O", 0.2587, 0.3052, 0.6122], ["O", 0.2189, 0.0164, 0.6154], ["O", 0.8234, 0.6701, 0.566], ["O", 0.9761, 0.4935, 0.9676], ["O", 0.5104, 0.64, 0.7589], ["Hf", 0.7108, 0.7806, 0.7486], ["Ba", 0.4672, 0.4605, 0.7136], ["O", 0.8368, 0.5216, 0.7911], ["Ba", 0.4054, 0.8507, 0.5976], ["O", 0.6712, 0.3151, 0.9706], ["O", 0.0598, 0.3315, 0.6708], ["O", 0.9137, 0.7139, 0.8371], ["O", 0.0691, 0.4538, 0.6103], ["Ba", 0.1826, 0.1852, 0.6634], ["O", 0.3081, 0.1853, 0.7088], ["O", 0.5852, 0.5249, 0.8988], ["O", 0.285, 0.5371, 0.7051], ["Ba", 0.8162, 0.7487, 0.8803], ["Hf", 0.9563, 0.1435, 0.9415], ["Hf", 0.8039, 0.0219, 0.5889], ["O", 0.3549, 0.8468, 0.9214], ["O", 0.5121, 0.5057, 0.9664], ["O", 0.2469, 0.9164, 0.7518], ["O", 0.5156, 0.2843, 0.7521], ["O", 0.3804, 0.6097, 0.6181], ["Ba", 0.0281, 0.813, 0.7892], ["Ba", 0.5086, 0.2333, 0.5964], ["O", 0.8438, 0.1832, 0.5628], ["Ba", 0.9341, 0.7485, 0.6894], ["O", 0.3157, 0.6405, 0.5655], ["Ba", 0.6286, 0.6273, 0.6029], ["Hf", 0.3176, 0.1241, 0.7443], ["O", 0.304, 0.1547, 0.5646], ["O", 0.9488, 0.7057, 0.9163], ["O", 0.0215, 0.5624, 0.6938], ["Hf", 0.8027, 0.928, 0.6463], ["O", 0.9561, 0.0395, 0.6171], ["Ba", 0.2302, 0.5872, 0.6565], ["Ba", 0.5336, 0.309, 0.875], ["O", 0.1365, 0.3067, 0.9668], ["Hf", 0.2448, 0.4696, 0.5923], ["O", 0.6695, 0.8516, 0.5656], ["Ba", 0.1361, 0.5919, 0.9318], ["Ba", 0.9986, 0.1863, 0.7666], ["Ba", 0.5358, 0.753, 0.9334], ["Hf", 0.794, 0.5109, 0.8285], ["Ba", 0.8202, 0.3068, 0.6548], ["O", 0.4991, 0.9991, 0.9686], ["O", 0.3424, 0.1554, 0.9684], ["O", 0.5891, 0.4493, 0.8321], ["O", 0.1492, 0.3091, 0.5645], ["O", 0.6828, 0.8619, 0.9689], ["O", 0.1841, 0.0171, 0.9236], ["O", 0.9802, 0.0054, 0.5664], ["O", 0.7723, 0.1699, 0.6096], ["O", 0.3313, 0.6616, 0.9667], ["Ba", 0.9016, 0.2426, 0.8787], ["O", 0.788, 0.4449, 0.6139], ["O", 0.0648, 0.4574, 0.7475], ["Hf", 0.8362, 0.0795, 0.7015], ["O", 0.0274, 0.1988, 0.7204], ["O", 0.6997, 0.3409, 0.5641], ["O", 0.8914, 0.9502, 0.9218], ["O", 0.7955, 0.381, 0.857], ["Hf", 0.3348, 0.9916, 0.9404], ["Hf", 0.1553, 0.1193, 0.5928], ["O", 0.8565, 0.8865, 0.7748], ["O", 0.6654, 0.8817, 0.616], ["O", 0.7567, 0.6528, 0.7277], ["O", 0.7733, 0.734, 0.651], ["O", 0.8563, 0.7071, 0.9685], ["O", 0.1842, 0.8358, 0.5654], ["O", 0.1653, 0.847, 0.9664], ["O", 0.0023, 0.0162, 0.9688], ["Ba", 0.4705, 0.4204, 0.7882], ["O", 0.5146, 0.031, 0.5649], ["Hf", 0.997, 0.8645, 0.9414], ["Hf", 0.6607, 0.1588, 0.9488], ["Hf", 0.062, 0.4074, 0.7089], ["O", 0.5201, 0.1757, 0.9248], ["O", 0.2288, 0.1856, 0.7718], ["Ba", 0.7978, 0.4274, 0.7438], ["Ba", 0.0055, 0.727, 0.5988], ["O", 0.0034, 0.5098, 0.5634], ["O", 0.4685, 0.4793, 0.5669]]}, "structure_after_r2scan": {"lattice_angstrom": [[9.228, 5.328, 0.0], [-9.228, 5.328, 0.0], [0.0, 0.0, 51.418]], "sites_fractional": [["Si", 0.0003, 0.5028, 0.532], ["Si", 0.1673, 0.8395, 0.5341], ["Si", 0.9983, 0.9983, 0.532], ["Si", 0.1604, 0.3261, 0.5315], ["Si", 0.3276, 0.66, 0.5338], ["Si", 0.3343, 0.1657, 0.5322], ["Si", 0.4926, 0.4954, 0.5344], ["Si", 0.6643, 0.8335, 0.533], ["Si", 0.4997, 0.0015, 0.5335], ["Si", 0.6743, 0.3341, 0.5335], ["Si", 0.8329, 0.6669, 0.5347], ["Si", 0.8336, 0.1664, 0.5308], ["C", 0.1673, 0.6703, 0.5216], ["C", 0.3341, 0.0005, 0.5205], ["C", 0.1658, 0.1632, 0.5201], ["C", 0.3289, 0.4957, 0.5207], ["C", 0.4959, 0.8303, 0.5219], ["C", 0.5031, 0.334, 0.5221], ["C", 0.6629, 0.6642, 0.5225], ["C", 0.8321, 0.9984, 0.5202], ["C", 0.6667, 0.1657, 0.5203], ["C", 0.8339, 0.5025, 0.5207], ["C", 0.9981, 0.8324, 0.5211], ["C", 0.9989, 0.3344, 0.5199], ["Si", 0.1671, 0.6678, 0.4844], ["Si", 0.3334, 0.9998, 0.4841], ["Si", 0.1666, 0.1656, 0.4836], ["Si", 0.3328, 0.4995, 0.4841], ["Si", 0.4988, 0.8325, 0.4845], ["Si", 0.5011, 0.3337, 0.4846], ["Si", 0.6659, 0.6658, 0.4848], ["Si", 0.833, 0.9993, 0.4837], ["Si", 0.6663, 0.1666, 0.4839], ["Si", 0.8333, 0.5007, 0.4842], ["Si", 0.9996, 0.8328, 0.4843], ["Si", 0.9999, 0.3339, 0.4835], ["C", 0.1667, 0.5, 0.4719], ["C", 0.3333, 0.8333, 0.4719], ["C", 0.1667, 1.0, 0.4719], ["C", 0.3333, 0.3333, 0.4719], ["C", 0.5, 0.6667, 0.4719], ["C", 0.5, 0.1667, 0.4719], ["C", 0.6667, 0.5, 0.4719], ["C", 0.8333, 0.8333, 0.4719], ["C", 0.6667, 1.0, 0.4719], ["C", 0.8333, 0.3333, 0.4719], ["C", 0.0, 0.6667, 0.4719], ["C", 0.0, 0.1667, 0.4719], ["Si", 0.1667, 0.5, 0.435], ["Si", 0.3333, 0.8333, 0.435], ["Si", 0.1667, 1.0, 0.435], ["Si", 0.3333, 0.3333, 0.435], ["Si", 0.5, 0.6667, 0.435], ["Si", 0.5, 0.1667, 0.435], ["Si", 0.6667, 0.5, 0.435], ["Si", 0.8333, 0.8333, 0.435], ["Si", 0.6667, 1.0, 0.435], ["Si", 0.8333, 0.3333, 0.435], ["Si", 0.0, 0.6667, 0.435], ["Si", 0.0, 0.1667, 0.435], ["C", 0.1667, 0.6667, 0.4228], ["C", 0.3333, 0.0, 0.4228], ["C", 0.1667, 0.1667, 0.4228], ["C", 0.3333, 0.5, 0.4228], ["C", 0.5, 0.8333, 0.4228], ["C", 0.5, 0.3333, 0.4228], ["C", 0.6667, 0.6667, 0.4228], ["C", 0.8333, 0.0, 0.4228], ["C", 0.6667, 0.1667, 0.4228], ["C", 0.8333, 0.5, 0.4228], ["C", 0.0, 0.8333, 0.4228], ["C", 0.0, 0.3333, 0.4228], ["Si", 0.1667, 0.6667, 0.3861], ["Si", 0.3333, 0.0, 0.3861], ["Si", 0.1667, 0.1667, 0.3861], ["Si", 0.3333, 0.5, 0.3861], ["Si", 0.5, 0.8333, 0.3861], ["Si", 0.5, 0.3333, 0.3861], ["Si", 0.6667, 0.6667, 0.3861], ["Si", 0.8333, 0.0, 0.3861], ["Si", 0.6667, 0.1667, 0.3861], ["Si", 0.8333, 0.5, 0.3861], ["Si", 0.0, 0.8333, 0.3861], ["Si", 0.0, 0.3333, 0.3861], ["C", 1.0, 0.5, 0.3739], ["C", 0.1667, 0.8333, 0.3739], ["C", 0.0, 0.0, 0.3739], ["C", 0.1667, 0.3333, 0.3739], ["C", 0.3333, 0.6667, 0.3739], ["C", 0.3333, 0.1667, 0.3739], ["C", 0.5, 0.5, 0.3739], ["C", 0.6667, 0.8333, 0.3739], ["C", 0.5, 1.0, 0.3739], ["C", 0.6667, 0.3333, 0.3739], ["C", 0.8333, 0.6667, 0.3739], ["C", 0.8333, 0.1667, 0.3739], ["Si", 1.0, 0.5, 0.3371], ["Si", 0.1667, 0.8333, 0.3371], ["Si", 0.0, 0.0, 0.3371], ["Si", 0.1667, 0.3333, 0.3371], ["Si", 0.3333, 0.6667, 0.3371], ["Si", 0.3333, 0.1667, 0.3371], ["Si", 0.5, 0.5, 0.3371], ["Si", 0.6667, 0.8333, 0.3371], ["Si", 0.5, 1.0, 0.3371], ["Si", 0.6667, 0.3333, 0.3371], ["Si", 0.8333, 0.6667, 0.3371], ["Si", 0.8333, 0.1667, 0.3371], ["C", 0.1667, 0.6667, 0.3248], ["C", 0.3333, 0.0, 0.3248], ["C", 0.1667, 0.1667, 0.3248], ["C", 0.3333, 0.5, 0.3248], ["C", 0.5, 0.8333, 0.3248], ["C", 0.5, 0.3333, 0.3248], ["C", 0.6667, 0.6667, 0.3248], ["C", 0.8333, 0.0, 0.3248], ["C", 0.6667, 0.1667, 0.3248], ["C", 0.8333, 0.5, 0.3248], ["C", 0.0, 0.8333, 0.3248], ["C", 0.0, 0.3333, 0.3248], ["H", 0.1667, 0.6667, 0.304], ["H", 0.3333, 0.0, 0.304], ["H", 0.1667, 0.1667, 0.304], ["H", 0.3333, 0.5, 0.304], ["H", 0.5, 0.8333, 0.304], ["H", 0.5, 0.3333, 0.304], ["H", 0.6667, 0.6667, 0.304], ["H", 0.8333, 0.0, 0.304], ["H", 0.6667, 0.1667, 0.304], ["H", 0.8333, 0.5, 0.304], ["H", 0.0, 0.8333, 0.304], ["H", 0.0, 0.3333, 0.304], ["Si", 0.9944, 0.4992, 0.9986], ["Si", 0.1658, 0.8337, 0.9993], ["Si", 0.0026, 0.0048, 0.0011], ["Si", 0.1632, 0.3306, 0.9988], ["Si", 0.3309, 0.6637, 0.9985], ["Si", 0.3357, 0.1653, 0.9996], ["Si", 0.5022, 0.5028, 0.9982], ["Si", 0.6699, 0.839, 0.9998], ["Si", 0.498, 0.9955, 0.0018], ["Si", 0.6669, 0.3326, 0.0021], ["Si", 0.8368, 0.6765, 0.9998], ["Si", 0.8359, 0.1678, 0.0031], ["C", 0.1645, 0.6663, 0.0108], ["C", 0.3327, 0.998, 0.0122], ["C", 0.1701, 0.1688, 0.012], ["C", 0.3322, 0.4979, 0.0107], ["C", 0.4985, 0.8304, 0.0121], ["C", 0.5001, 0.3346, 0.0117], ["C", 0.6671, 0.6695, 0.0115], ["C", 0.8361, 0.0019, 0.0134], ["C", 0.6657, 0.1642, 0.0132], ["C", 0.8319, 0.5041, 0.0119], ["C", 0.0035, 0.838, 0.0123], ["C", 0.0011, 0.3364, 0.0124], ["Si", 0.1662, 0.6665, 0.0482], ["Si", 0.3327, 0.999, 0.049], ["Si", 0.1676, 0.1675, 0.0488], ["Si", 0.333, 0.4993, 0.0481], ["Si", 0.4993, 0.8321, 0.0488], ["Si", 0.4996, 0.334, 0.0487], ["Si", 0.6663, 0.6668, 0.0485], ["Si", 0.8339, 0.9999, 0.0496], ["Si", 0.6662, 0.1658, 0.0497], ["Si", 0.8332, 0.5014, 0.0488], ["Si", 0.0008, 0.8341, 0.049], ["Si", 0.0011, 0.3346, 0.049], ["C", 0.1667, 0.5, 0.0611], ["C", 0.3333, 0.8333, 0.0611], ["C", 0.1667, 1.0, 0.0611], ["C", 0.3333, 0.3333, 0.0611], ["C", 0.5, 0.6667, 0.0611], ["C", 0.5, 0.1667, 0.0611], ["C", 0.6667, 0.5, 0.0611], ["C", 0.8333, 0.8333, 0.0611], ["C", 0.6667, 1.0, 0.0611], ["C", 0.8333, 0.3333, 0.0611], ["C", 0.0, 0.6667, 0.0611], ["C", 0.0, 0.1667, 0.0611], ["Si", 0.1667, 0.5, 0.0979], ["Si", 0.3333, 0.8333, 0.0979], ["Si", 0.1667, 1.0, 0.0979], ["Si", 0.3333, 0.3333, 0.0979], ["Si", 0.5, 0.6667, 0.0979], ["Si", 0.5, 0.1667, 0.0979], ["Si", 0.6667, 0.5, 0.0979], ["Si", 0.8333, 0.8333, 0.0979], ["Si", 0.6667, 1.0, 0.0979], ["Si", 0.8333, 0.3333, 0.0979], ["Si", 0.0, 0.6667, 0.0979], ["Si", 0.0, 0.1667, 0.0979], ["C", 0.1667, 0.6667, 0.1102], ["C", 0.3333, 0.0, 0.1102], ["C", 0.1667, 0.1667, 0.1102], ["C", 0.3333, 0.5, 0.1102], ["C", 0.5, 0.8333, 0.1102], ["C", 0.5, 0.3333, 0.1102], ["C", 0.6667, 0.6667, 0.1102], ["C", 0.8333, 0.0, 0.1102], ["C", 0.6667, 0.1667, 0.1102], ["C", 0.8333, 0.5, 0.1102], ["C", 0.0, 0.8333, 0.1102], ["C", 0.0, 0.3333, 0.1102], ["Si", 0.1667, 0.6667, 0.1469], ["Si", 0.3333, 0.0, 0.1469], ["Si", 0.1667, 0.1667, 0.1469], ["Si", 0.3333, 0.5, 0.1469], ["Si", 0.5, 0.8333, 0.1469], ["Si", 0.5, 0.3333, 0.1469], ["Si", 0.6667, 0.6667, 0.1469], ["Si", 0.8333, 0.0, 0.1469], ["Si", 0.6667, 0.1667, 0.1469], ["Si", 0.8333, 0.5, 0.1469], ["Si", 0.0, 0.8333, 0.1469], ["Si", 0.0, 0.3333, 0.1469], ["C", 1.0, 0.5, 0.159], ["C", 0.1667, 0.8333, 0.159], ["C", 0.0, 0.0, 0.159], ["C", 0.1667, 0.3333, 0.159], ["C", 0.3333, 0.6667, 0.159], ["C", 0.3333, 0.1667, 0.159], ["C", 0.5, 0.5, 0.159], ["C", 0.6667, 0.8333, 0.159], ["C", 0.5, 1.0, 0.159], ["C", 0.6667, 0.3333, 0.159], ["C", 0.8333, 0.6667, 0.159], ["C", 0.8333, 0.1667, 0.159], ["Si", 1.0, 0.5, 0.1959], ["Si", 0.1667, 0.8333, 0.1959], ["Si", 0.0, 0.0, 0.1959], ["Si", 0.1667, 0.3333, 0.1959], ["Si", 0.3333, 0.6667, 0.1959], ["Si", 0.3333, 0.1667, 0.1959], ["Si", 0.5, 0.5, 0.1959], ["Si", 0.6667, 0.8333, 0.1959], ["Si", 0.5, 1.0, 0.1959], ["Si", 0.6667, 0.3333, 0.1959], ["Si", 0.8333, 0.6667, 0.1959], ["Si", 0.8333, 0.1667, 0.1959], ["C", 0.1667, 0.6667, 0.2081], ["C", 0.3333, 0.0, 0.2081], ["C", 0.1667, 0.1667, 0.2081], ["C", 0.3333, 0.5, 0.2081], ["C", 0.5, 0.8333, 0.2081], ["C", 0.5, 0.3333, 0.2081], ["C", 0.6667, 0.6667, 0.2081], ["C", 0.8333, 0.0, 0.2081], ["C", 0.6667, 0.1667, 0.2081], ["C", 0.8333, 0.5, 0.2081], ["C", 0.0, 0.8333, 0.2081], ["C", 0.0, 0.3333, 0.2081], ["H", 0.1667, 0.6667, 0.2289], ["H", 0.3333, 0.0, 0.2289], ["H", 0.1667, 0.1667, 0.2289], ["H", 0.3333, 0.5, 0.2289], ["H", 0.5, 0.8333, 0.2289], ["H", 0.5, 0.3333, 0.2289], ["H", 0.6667, 0.6667, 0.2289], ["H", 0.8333, 0.0, 0.2289], ["H", 0.6667, 0.1667, 0.2289], ["H", 0.8333, 0.5, 0.2289], ["H", 0.0, 0.8333, 0.2289], ["H", 0.0, 0.3333, 0.2289], ["Ba", 0.3351, 0.3122, 0.9339], ["O", 0.7712, 0.9074, 0.7265], ["O", 0.9806, 0.9529, 0.6767], ["O", 0.0917, 0.2841, 0.9148], ["Hf", 0.8849, 0.3394, 0.5891], ["O", 0.7972, 0.162, 0.9213], ["Ba", 0.7231, 0.5044, 0.939], ["O", 0.7505, 0.9854, 0.6674], ["O", 0.8335, 0.1666, 0.9707], ["Ba", 0.3349, 0.6717, 0.7406], ["O", 0.8541, 0.2172, 0.7096], ["O", 0.274, 0.2722, 0.6093], ["O", 0.2449, 0.9928, 0.6169], ["O", 0.8362, 0.6692, 0.5665], ["O", 0.9738, 0.4907, 0.9674], ["O", 0.54, 0.6076, 0.7562], ["Hf", 0.7449, 0.742, 0.7471], ["Ba", 0.4882, 0.4213, 0.7124], ["O", 0.8839, 0.4846, 0.7909], ["Ba", 0.4602, 0.8301, 0.5985], ["O", 0.6689, 0.3124, 0.9703], ["O", 0.0542, 0.2613, 0.6713], ["O", 0.9316, 0.6678, 0.8366], ["O", 0.0864, 0.4283, 0.6083], ["Ba", 0.2156, 0.147, 0.6583], ["O", 0.351, 0.149, 0.7072], ["O", 0.6134, 0.497, 0.8936], ["O", 0.3084, 0.4983, 0.7018], ["Ba", 0.8288, 0.7217, 0.8778], ["Hf", 0.9651, 0.1499, 0.9432], ["Hf", 0.8282, 0.0033, 0.5879], ["O", 0.3546, 0.8403, 0.9204], ["O", 0.5103, 0.5056, 0.9662], ["O", 0.2821, 0.8816, 0.7517], ["O", 0.5431, 0.2495, 0.7526], ["O", 0.4016, 0.5798, 0.6177], ["Ba", 0.0584, 0.7695, 0.7901], ["Ba", 0.5218, 0.1907, 0.5977], ["O", 0.8438, 0.1664, 0.563], ["Ba", 0.9578, 0.7042, 0.6864], ["O", 0.3153, 0.6351, 0.566], ["Ba", 0.6511, 0.5813, 0.6024], ["Hf", 0.3488, 0.0879, 0.7432], ["O", 0.3295, 0.1631, 0.5642], ["O", 0.9515, 0.7039, 0.9164], ["O", 0.0383, 0.5145, 0.6916], ["Hf", 0.8347, 0.8914, 0.6444], ["O", 0.9837, 0.0119, 0.6164], ["Ba", 0.223, 0.5248, 0.6519], ["Ba", 0.5703, 0.2708, 0.8762], ["O", 0.1398, 0.3074, 0.9668], ["Hf", 0.2781, 0.4497, 0.5886], ["O", 0.6721, 0.8506, 0.5652], ["Ba", 0.133, 0.5844, 0.932], ["Ba", 0.0169, 0.1421, 0.7641], ["Ba", 0.5285, 0.7417, 0.9356], ["Hf", 0.8233, 0.4636, 0.8275], ["Ba", 0.8226, 0.2582, 0.6551], ["O", 0.4994, 0.9958, 0.9685], ["O", 0.3416, 0.1517, 0.9681], ["O", 0.6164, 0.3951, 0.8288], ["O", 0.1442, 0.3035, 0.5631], ["O", 0.6832, 0.863, 0.9688], ["O", 0.1879, 0.0121, 0.923], ["O", 0.9931, 0.003, 0.565], ["O", 0.7844, 0.1382, 0.61], ["O", 0.3283, 0.6602, 0.9669], ["Ba", 0.9196, 0.1862, 0.8799], ["O", 0.7999, 0.4093, 0.6158], ["O", 0.0995, 0.4254, 0.7461], ["Hf", 0.8874, 0.0522, 0.6985], ["O", 0.0754, 0.1701, 0.7194], ["O", 0.7007, 0.3334, 0.5652], ["O", 0.9013, 0.9606, 0.9205], ["O", 0.8304, 0.3335, 0.8546], ["Hf", 0.3356, 0.9831, 0.9407], ["Hf", 0.1734, 0.0783, 0.591], ["O", 0.8837, 0.8388, 0.7747], ["O", 0.6996, 0.8452, 0.6146], ["O", 0.7856, 0.6112, 0.7265], ["O", 0.8059, 0.6966, 0.6486], ["O", 0.8574, 0.7101, 0.9681], ["O", 0.1676, 0.8629, 0.5655], ["O", 0.1645, 0.8448, 0.9662], ["O", 0.0034, 0.0156, 0.9687], ["Ba", 0.4888, 0.3819, 0.7876], ["O", 0.5039, 0.0103, 0.565], ["Hf", 0.9988, 0.8662, 0.9409], ["Hf", 0.6645, 0.1575, 0.9495], ["Hf", 0.0897, 0.3696, 0.7079], ["O", 0.521, 0.1658, 0.9247], ["O", 0.2543, 0.1514, 0.7691], ["Ba", 0.8261, 0.3885, 0.7433], ["Ba", 0.0302, 0.6975, 0.5985], ["O", 0.9992, 0.5014, 0.5639], ["O", 0.4641, 0.4826, 0.5663]]}, "definitions": "The barrier for holes is the channel's valence edge less the insulator's, and that for electrons is the insulator's conduction edge less the channel's. By our own rule, the glass's valence edge passes over one filled level for every 20 anions, which in oxides usually puts it 0.2 to 0.7 eV under the highest, and with nitrogen can put it further. Its conduction edge passes over up to as many empty levels that are spread over fewer than ten atoms.", "run_times": ["r²SCAN and HSE06 on the channel's crystal (8 atoms): 8 s on 16 vCPUs (Intel Xeon).", "melt, quench and vibrations of the glass with PET-MAD, 6 runs (96 atoms): 1,616 to 1,726 s each on 4 vCPUs (AMD EPYC).", "r²SCAN relaxation of the glass in the DFT code, 6 runs (96 atoms): 256 to 1,363 s each on 16 vCPUs (AMD EPYC, Intel Xeon).", "levels of the glass in the DFT code, once with HSE06 and twice with dielectric-dependent PBE0, 6 runs (96 atoms): 517 to 951 s each on 16 vCPUs (AMD EPYC).", "melt and quench of the insulator on the channel with PET-MAD, 10 runs (264 atoms): 1,079 to 1,382 s each on 16 vCPUs (AMD EPYC).", "r²SCAN relaxation of the stack in the DFT code, 10 runs (360 atoms): 238 to 875 s each on 16 vCPUs (Intel Xeon)."]}